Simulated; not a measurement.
{"formula": "Na2PmHoSe4", "space_group": "P2/m", "property": "effective masses", "method": {"name": "r²SCAN+rVV10 without spin–orbit coupling or phonons, as the bare bands' conductivity masses, averaged over each edge's carriers at 300 K", "program": "Our DFT code and BoltzTraP2 26.3.1", "known_error": "We have no test with 4f electrons in the core, and in our tests against HSE06 with spin–orbit coupling, r²SCAN's mean masses were 8% off for the electrons of 12 semiconductors and 13% off for the holes of nine, which were mostly too light."}, "notes": ["A carrier's mass is the harmonic mean over directions.", "The distance to the next band is the least at one k-point, among the states within 0.1 eV of the edge.", "Real 4f levels, which are left out, can lie within the gap, and then take the place of a band edge.", "Coordinates of k are in the reciprocal axes of the conventional cell.", "The remaining notes are on the crystal's structure and ground state.", "Pm and Ho are calculated as trivalent, with their 4f electrons held in the core, so those moments and levels are left out. Their PAW files are pslibrary's, regenerated with an added f projector that was set by agreement with VASP.", "The gap in r²SCAN+rVV10 is usually too narrow, but the 4f levels that are left out, above all Pr's and Tb's, can really lie inside a wide gap, and make the real one narrower still."], "values": {"electron_mass_mₑ": 0.52, "electron_masses_by_direction_mₑ": {"along b": 0.45, "at 3° from a": 0.48, "at 3° from the normal to the ab plane": 0.7}, "electron_density_of_states_mass_mₑ": 0.92, "effective_density_of_conduction_states_at_300_K_per_cm3": 2.2e+19, "conduction_bottom_at": "zone-boundary point k = (0.5, 0.5, −0.5)", "distance_to_the_next_conduction_band_eV": 0.03, "hole_mass_mₑ": 0.84, "hole_masses_by_direction_mₑ": {"along a": 0.66, "along b": 0.66, "normal to the ab plane": 1.9}, "hole_density_of_states_mass_mₑ": 1.5, "effective_density_of_valence_states_at_300_K_per_cm3": 4.8e+19, "valence_top_at": "Γ", "distance_to_the_next_valence_band_eV": 0.0}, "structure": {"cell": {"a": 7.192, "b": 4.15, "c": 7.276, "beta": 109.23}, "sites": [["Na", "1a", 0, 0, 0], ["Na", "1e", 0.5, 0.5, 0], ["Pm", "1f", 0, 0.5, 0.5], ["Ho", "1g", 0.5, 0, 0.5], ["Se", "2m", 0.2529, 0, 0.737], ["Se", "2n", 0.2624, 0.5, 0.2667]], "relaxed_in": "r²SCAN+rVV10", "starting_structure": "a calculated one from the Alexandria database"}, "ground_state": {"method": "r²SCAN+rVV10", "program": "our DFT code", "energy_above_hull_meV_per_atom": 4, "magnetic_order_without_4f_moments": "none"}, "notes_on_the_results": {"notes": ["The conduction band comes within 0.02 eV of its bottom at Γ too.", "Two bands meet at the valence top, to within 5 meV."]}, "run_times": {"this_property": ["Our DFT code, r²SCAN+rVV10 single point with band energies (8 atoms, 48 k-points, bands at 78 k-points): 22 s on 4 vCPUs (Intel Xeon).", "Our DFT code, r²SCAN+rVV10 single point with band energies, 4 runs (8 atoms, 48 k-points): from 10 s (bands at 291 k-points) to 24 s (bands at 320 k-points) on 16 vCPUs (Intel Xeon), summing to 61 s.", "BoltzTraP2, band interpolation and Boltzmann transport (8 atoms, 5 bands, 588 irreducible k-points): 4 s on 4 vCPUs (AMD EPYC).", "Together these used 18 vCPU-minutes."]}}